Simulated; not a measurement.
{"material": "monolayer SnSe on Td-MoTe₂", "family": "contacts to monolayer semiconductors", "design": {"channel": "SnSe", "contact": "Td-MoTe2", "face": null}, "system": "monolayer SnSe on Td-MoTe₂", "channel": "SnSe", "contact": "Td-MoTe₂", "contact_structure": "Td, of 1T′ sheets", "contact_face": "(001)", "method": "One unstrained sheet on a slab of the contact, relaxed in r²SCAN+rVV10 by our DFT code, with 0.1 eV of Gaussian smearing, from a structure that the learned potential PET-MAD had chosen and relaxed. The free sheet's HSE06 band edges, with spin–orbit shifts from r²SCAN in VASP, are placed by the electrostatic potential at the sheet's innermost atoms. The values are the cells' weighted mean.", "check_against_measurements": {"summary": "Against published spectra of 18 monolayers on clean conductors (such as those of Bruix et al.), hole barriers were 0.20 eV off (root mean square, and 0.64 at worst), and the change from one channel to another 0.13 eV off, while three monolayer transistors' electron barriers (Xing et al. and Liu et al.) were 0.16 to 0.63 eV under the calculated ones. The change from one contact to another is much less sure: in those spectra it was 0.23 eV off, no better than predicting no change (0.20), and in devices, mostly of thicker flakes that were calculated as one sheet, it was 0.34 eV off against 0.42, a gain that rests on one laboratory's series, with only 5 of 14 large calculated changes measured at half their size or more. One more measured contact gave no result, as its relaxation didn't settle. A later comparison, with one spectrum each of MoSSe, WSSe, PtTe₂, phosphorene, arsenene and PbI₂ (such as that of Sakano et al.), was worse: their hole barriers were 0.38 eV off (0.73 for phosphorene), and a change of channel 0.41 eV, against 0.73 for predicting none. Beyond those, only the dichalcogenides of Mo and W, PtSe₂, InSe and GaSe were compared. The other properties, the metallic compounds and most of the other contacts weren't.", "properties": {"electron barrier": {"bar": "missed, with an error of 0.23 eV in a change of contact in spectra, against 0.20 for predicting no change, though it met the bar in devices and, over all the spectra, for a change of channel", "least_change_taken_as_resolved": "0.45 eV"}, "hole barrier": {"bar": "missed, with an error of 0.23 eV in a change of contact in spectra, against 0.20 for predicting no change, though it met the bar in devices and, over all the spectra, for a change of channel", "least_change_taken_as_resolved": "0.45 eV"}}, "failed": {"a barrier's change between two contacts, against spectra": "an error in a change of 0.23 eV, against a bar of 0.40 and 0.20 for predicting no change, though it beat that against devices"}}, "limits": "This is an ideal, clean and static contact to an undoped sheet, unlike a metal that is evaporated straight onto one. The free sheet's edges are moved rigidly, which leaves out the contact's screening of the gap and the mixing of their states. Barriers read from transistors can be far lower. Only pure Fe, Co and Ni have spin, and no charge density wave is looked for, though a contact's free top layer can relax into one. The sheet can shift one thin slab's work function by up to about 0.3 eV.", "definitions": "The electron barrier is the sheet's conduction edge less the Fermi level, and the hole barrier the Fermi level less its valence edge. The spacing is between the two facing planes of atoms. The work of separation parts the two without letting either relax.", "free_sheet": {"structure": "puckered", "lattice_A": [4.163, 4.5], "ionisation_energy_eV": 4.752, "electron_affinity_eV": 3.206}, "values": {"electron_barrier_eV": 1.361, "hole_barrier_eV": 0.184, "work_function_of_slab_underside_eV": 4.782, "vacuum_level_change_on_adding_sheet_eV": -0.122, "rigid_work_of_separation_J_per_m2": 0.374, "spacing_between_outer_planes_A": 3.103}, "cells": [{"contact_thickness": "2 layers", "contact_strains": [0.031, -0.0123], "area_A2": 112.41, "weight": 0.337, "values": {"electron_barrier_eV": 1.316, "hole_barrier_eV": 0.229, "work_function_of_slab_underside_eV": 4.697, "vacuum_level_change_on_adding_sheet_eV": -0.082, "rigid_work_of_separation_J_per_m2": 0.374, "spacing_between_outer_planes_A": 3.087}, "largest_force_eV_per_A": 0.023, "structure_from_learned_potential": {"cell_A": [[8.326, 4.5, 0.0], [-8.326, 9.0, 0.0], [0.0, 0.0, 31.31]], "symbols": ["Sn", "Sn", "Se", "Se", "Sn", "Sn", "Se", "Se", "Sn", "Sn", "Se", "Se", "Sn", "Sn", "Se", "Se", "Sn", "Sn", "Se", "Se", "Sn", "Sn", "Se", "Se", "Te", "Te", "Te", "Te", "Te", "Te", "Te", "Te", "Te", "Te", "Mo", "Mo", "Mo", "Mo", "Mo", "Mo", "Mo", "Mo", "Mo", "Mo", "Te", "Te", "Te", "Te", "Te", "Te", "Te", "Te", "Te", "Te", "Te", "Te", "Te", "Te", "Te", "Te", "Te", "Te", "Te", "Te", "Mo", "Mo", "Mo", "Mo", "Mo", "Mo", "Mo", "Mo", "Mo", "Mo", "Te", "Te", "Te", "Te", "Te", "Te", "Te", "Te", "Te", "Te"], "positions_A": [[-4.669, 5.454, 21.282], [-2.619, 7.767, 24.256], [-4.682, 5.866, 23.994], [-2.6, 8.126, 21.576], [-4.675, 10.004, 21.338], [-2.585, 12.252, 24.302], [-4.672, 10.393, 24.036], [-2.591, 12.638, 21.627], [-0.504, 1.028, 21.44], [1.573, 3.273, 24.293], [-0.516, 1.398, 24.126], [1.572, 3.6, 21.599], [-0.502, 5.454, 21.387], [1.545, 7.802, 24.226], [-0.525, 5.883, 24.063], [1.552, 8.098, 21.521], [-0.518, 10.007, 21.282], [1.566, 12.236, 24.31], [-0.513, 10.374, 24.004], [1.565, 12.636, 21.644], [3.65, 5.514, 21.477], [5.721, 7.797, 24.268], [3.639, 5.898, 24.152], [5.722, 8.076, 21.558], [-5.087, 7.748, 18.227], [-1.766, 6.823, 18.22], [-0.102, -0.39, 18.219], [1.566, 5.912, 18.229], [4.91, 5.038, 18.204], [2.393, 2.307, 17.63], [-2.603, 10.405, 17.644], [-0.924, 3.205, 17.643], [0.726, 9.506, 17.637], [4.061, 8.611, 17.652], [-6.582, 8.856, 16.273], [-3.245, 7.955, 16.273], [6.766, 5.25, 16.266], [0.088, 7.05, 16.28], [3.408, 6.16, 16.275], [-5.504, 6.132, 16.109], [-2.171, 5.226, 16.101], [-0.52, 11.522, 16.093], [1.156, 4.329, 16.093], [4.487, 3.427, 16.095], [-4.492, 9.972, 14.753], [-1.159, 9.068, 14.749], [0.511, 1.872, 14.743], [2.174, 8.18, 14.758], [-2.821, 2.773, 14.758], [-6.99, 7.241, 14.149], [-3.662, 6.34, 14.149], [6.329, 3.643, 14.138], [-0.329, 5.45, 14.143], [3.003, 4.55, 14.143], [2.148, 1.377, 11.084], [-2.848, 9.477, 11.084], [-1.182, 2.277, 11.084], [0.483, 8.577, 11.084], [3.813, 7.677, 11.084], [-5.337, 6.808, 10.471], [-2.007, 5.908, 10.471], [-0.342, 12.208, 10.471], [1.324, 5.008, 10.471], [4.654, 4.108, 10.471], [-4.683, 9.283, 9.125], [-1.353, 8.383, 9.125], [0.312, 1.182, 9.125], [1.978, 7.483, 9.125], [5.308, 6.582, 9.125], [2.577, 2.999, 8.951], [-2.419, 11.099, 8.951], [-0.754, 3.899, 8.951], [0.912, 10.199, 8.951], [-4.084, 4.799, 8.951], [-6.761, 8.172, 7.575], [-3.43, 7.272, 7.575], [6.561, 4.572, 7.575], [-0.1, 6.372, 7.575], [3.23, 5.472, 7.575], [-4.252, 10.914, 7.0], [-0.922, 10.014, 7.0], [0.744, 2.813, 7.0], [2.409, 9.114, 7.0], [-2.587, 3.713, 7.0]]}, "structure_after_dft": {"cell_A": [[8.326, 4.5, 0.0], [-8.326, 9.0, 0.0], [0.0, 0.0, 31.31]], "symbols": ["Sn", "Sn", "Se", "Se", "Sn", "Sn", "Se", "Se", "Sn", "Sn", "Se", "Se", "Sn", "Sn", "Se", "Se", "Sn", "Sn", "Se", "Se", "Sn", "Sn", "Se", "Se", "Te", "Te", "Te", "Te", "Te", "Te", "Te", "Te", "Te", "Te", "Mo", "Mo", "Mo", "Mo", "Mo", "Mo", "Mo", "Mo", "Mo", "Mo", "Te", "Te", "Te", "Te", "Te", "Te", "Te", "Te", "Te", "Te", "Te", "Te", "Te", "Te", "Te", "Te", "Te", "Te", "Te", "Te", "Mo", "Mo", "Mo", "Mo", "Mo", "Mo", "Mo", "Mo", "Mo", "Mo", "Te", "Te", "Te", "Te", "Te", "Te", "Te", "Te", "Te", "Te"], "positions_A": [[-4.707, 5.491, 21.22], [-2.638, 7.774, 24.2], [-4.704, 5.895, 23.916], [-2.616, 8.155, 21.526], [-4.681, 10.045, 21.248], [-2.609, 12.266, 24.227], [-4.694, 10.408, 23.946], [-2.618, 12.668, 21.56], [-0.53, 1.081, 21.368], [1.556, 3.261, 24.246], [-0.547, 1.408, 24.054], [1.545, 3.607, 21.56], [-0.532, 5.455, 21.314], [1.511, 7.82, 24.166], [-0.55, 5.91, 23.978], [1.522, 8.137, 21.465], [-0.553, 10.05, 21.208], [1.546, 12.265, 24.217], [-0.533, 10.408, 23.915], [1.549, 12.674, 21.553], [3.608, 5.543, 21.419], [5.695, 7.806, 24.209], [3.605, 5.925, 24.085], [5.687, 8.1, 21.501], [-5.074, 7.767, 18.212], [-1.758, 6.861, 18.214], [-0.09, -0.374, 18.199], [1.583, 5.953, 18.218], [4.924, 5.065, 18.2], [2.398, 2.297, 17.657], [-2.591, 10.391, 17.655], [-0.916, 3.194, 17.663], [0.738, 9.498, 17.65], [4.066, 8.594, 17.656], [-6.57, 8.857, 16.267], [-3.242, 7.958, 16.259], [6.76, 5.252, 16.259], [0.087, 7.052, 16.277], [3.423, 6.155, 16.267], [-5.506, 6.115, 16.103], [-2.174, 5.211, 16.108], [-0.512, 11.504, 16.09], [1.152, 4.318, 16.102], [4.484, 3.41, 16.105], [-4.489, 9.973, 14.742], [-1.156, 9.064, 14.737], [0.511, 1.873, 14.74], [2.171, 8.173, 14.75], [-2.821, 2.772, 14.745], [-6.992, 7.216, 14.147], [-3.666, 6.306, 14.152], [6.322, 3.611, 14.145], [-0.337, 5.417, 14.153], [2.995, 4.512, 14.151], [2.148, 1.377, 11.137], [-2.848, 9.477, 11.137], [-1.182, 2.277, 11.137], [0.483, 8.577, 11.137], [3.813, 7.677, 11.137], [-5.337, 6.808, 10.534], [-2.007, 5.908, 10.534], [-0.342, 12.208, 10.534], [1.324, 5.008, 10.534], [4.654, 4.108, 10.534], [-4.683, 9.283, 9.183], [-1.353, 8.383, 9.183], [0.312, 1.182, 9.183], [1.978, 7.483, 9.183], [5.308, 6.582, 9.183], [2.577, 2.999, 9.006], [-2.419, 11.099, 9.006], [-0.754, 3.899, 9.006], [0.912, 10.199, 9.006], [-4.084, 4.799, 9.006], [-6.761, 8.172, 7.636], [-3.43, 7.272, 7.636], [6.561, 4.572, 7.636], [-0.1, 6.372, 7.636], [3.23, 5.472, 7.636], [-4.252, 10.914, 7.056], [-0.922, 10.014, 7.056], [0.744, 2.813, 7.056], [2.409, 9.114, 7.056], [-2.587, 3.713, 7.056]]}}, {"contact_thickness": "2 layers", "contact_strains": [0.0175, -0.027], "area_A2": 131.15, "weight": 0.663, "values": {"electron_barrier_eV": 1.383, "hole_barrier_eV": 0.162, "work_function_of_slab_underside_eV": 4.824, "vacuum_level_change_on_adding_sheet_eV": -0.143, "rigid_work_of_separation_J_per_m2": 0.374, "spacing_between_outer_planes_A": 3.112}, "largest_force_eV_per_A": 0.035, "structure_from_learned_potential": {"cell_A": [[-8.326, 4.5, 0.0], [-4.163, -13.501, 0.0], [0.0, 0.0, 31.549]], "symbols": ["Sn", "Sn", "Se", "Se", "Sn", "Sn", "Se", "Se", "Sn", "Sn", "Se", "Se", "Sn", "Sn", "Se", "Se", "Sn", "Sn", "Se", "Se", "Sn", "Sn", "Se", "Se", "Sn", "Sn", "Se", "Se", "Te", "Te", "Te", "Te", "Te", "Te", "Te", "Te", "Te", "Te", "Te", "Te", "Mo", "Mo", "Mo", "Mo", "Mo", "Mo", "Mo", "Mo", "Mo", "Mo", "Mo", "Mo", "Te", "Te", "Te", "Te", "Te", "Te", "Te", "Te", "Te", "Te", "Te", "Te", "Te", "Te", "Te", "Te", "Te", "Te", "Te", "Te", "Te", "Te", "Te", "Te", "Mo", "Mo", "Mo", "Mo", "Mo", "Mo", "Mo", "Mo", "Mo", "Mo", "Mo", "Mo", "Te", "Te", "Te", "Te", "Te", "Te", "Te", "Te", "Te", "Te", "Te", "Te"], "positions_A": [[-19.128, -17.777, 21.647], [-17.019, -15.462, 24.516], [-19.107, -17.349, 24.329], [-17.025, -15.117, 21.832], [-19.112, -13.25, 21.533], [-17.054, -10.987, 24.544], [-19.123, -12.863, 24.246], [-17.043, -10.589, 21.873], [-19.121, -8.7, 21.669], [-17.043, -6.453, 24.549], [-19.122, -8.342, 24.37], [-17.041, -6.141, 21.848], [-14.958, -17.776, 21.565], [-12.877, -15.485, 24.536], [-14.952, -17.365, 24.27], [-12.87, -15.1, 21.865], [-14.95, -13.231, 21.57], [-12.891, -10.97, 24.549], [-14.961, -12.85, 24.28], [-12.874, -10.607, 21.863], [-14.956, -8.708, 21.718], [-12.865, -6.439, 24.538], [-14.952, -8.339, 24.405], [-12.867, -6.153, 21.833], [-10.795, -8.727, 21.713], [-8.69, -6.436, 24.512], [-10.78, -8.338, 24.391], [-8.697, -6.138, 21.811], [-0.016, 0.279, 18.482], [-3.472, -0.529, 18.403], [-2.104, -6.486, 18.449], [-6.954, -1.236, 18.474], [-5.571, -7.236, 18.457], [-9.02, -8.024, 18.431], [-5.922, 2.144, 17.926], [-1.051, -3.11, 17.862], [-8.006, -4.601, 17.873], [-4.551, -3.851, 17.931], [-3.14, -9.846, 17.932], [-6.619, -10.612, 17.878], [-10.677, -9.001, 16.498], [-1.548, -0.714, 16.489], [-8.541, -2.213, 16.51], [-5.149, -1.509, 16.481], [-3.728, -7.492, 16.495], [-7.132, -8.224, 16.484], [-4.517, -11.663, 16.307], [-3.918, 1.044, 16.286], [-2.548, -4.943, 16.298], [-7.272, 0.332, 16.294], [-5.921, -5.669, 16.291], [-9.457, -6.449, 16.301], [-7.878, 2.679, 14.877], [-3.041, -2.557, 14.925], [-9.981, -4.064, 14.929], [-6.527, -3.322, 14.879], [-5.113, -9.32, 14.88], [-8.598, -10.071, 14.92], [-11.021, -7.434, 14.319], [-2.005, 0.851, 14.359], [-8.954, -0.648, 14.369], [-5.466, 0.053, 14.296], [-4.094, -5.935, 14.308], [-7.57, -6.658, 14.348], [-6.189, 3.135, 11.14], [-1.332, -2.115, 11.14], [-8.271, -3.615, 11.14], [-4.802, -2.865, 11.14], [-3.414, -8.865, 11.14], [-6.883, -9.615, 11.14], [-4.448, -12.27, 10.553], [-3.754, 0.481, 10.553], [-2.366, -5.519, 10.553], [-7.223, -0.269, 10.553], [-5.836, -6.269, 10.553], [-9.305, -7.019, 10.553], [-8.066, 3.374, 9.173], [-3.209, -1.876, 9.173], [-10.148, -3.376, 9.173], [-6.678, -2.626, 9.173], [-5.29, -8.626, 9.173], [-8.76, -9.376, 9.173], [-5.832, 1.591, 8.964], [-9.301, 0.84, 8.964], [-7.914, -5.16, 8.964], [-4.444, -4.41, 8.964], [-11.383, -5.91, 8.964], [-6.526, -11.16, 8.964], [-10.838, -8.265, 7.56], [-1.818, -0.015, 7.56], [-8.756, -1.515, 7.56], [-5.287, -0.765, 7.56], [-3.9, -6.765, 7.56], [-7.369, -7.515, 7.56], [-7.707, 1.821, 7.0], [-2.85, -3.429, 7.0], [-9.788, -4.93, 7.0], [-6.319, -4.18, 7.0], [-4.931, -10.18, 7.0], [-8.4, -10.93, 7.0]]}, "structure_after_dft": {"cell_A": [[-8.326, 4.5, 0.0], [-4.163, -13.501, 0.0], [0.0, 0.0, 31.549]], "symbols": ["Sn", "Sn", "Se", "Se", "Sn", "Sn", "Se", "Se", "Sn", "Sn", "Se", "Se", "Sn", "Sn", "Se", "Se", "Sn", "Sn", "Se", "Se", "Sn", "Sn", "Se", "Se", "Sn", "Sn", "Se", "Se", "Te", "Te", "Te", "Te", "Te", "Te", "Te", "Te", "Te", "Te", "Te", "Te", "Mo", "Mo", "Mo", "Mo", "Mo", "Mo", "Mo", "Mo", "Mo", "Mo", "Mo", "Mo", "Te", "Te", "Te", "Te", "Te", "Te", "Te", "Te", "Te", "Te", "Te", "Te", "Te", "Te", "Te", "Te", "Te", "Te", "Te", "Te", "Te", "Te", "Te", "Te", "Mo", "Mo", "Mo", "Mo", "Mo", "Mo", "Mo", "Mo", "Mo", "Mo", "Mo", "Mo", "Te", "Te", "Te", "Te", "Te", "Te", "Te", "Te", "Te", "Te", "Te", "Te"], "positions_A": [[-19.114, -17.784, 21.504], [-17.012, -15.462, 24.379], [-19.092, -17.339, 24.174], [-17.021, -15.09, 21.703], [-19.09, -13.203, 21.399], [-17.038, -10.977, 24.422], [-19.114, -12.84, 24.1], [-17.035, -10.567, 21.76], [-19.119, -8.669, 21.534], [-17.036, -6.472, 24.426], [-19.117, -8.344, 24.232], [-17.024, -6.154, 21.729], [-14.93, -17.752, 21.437], [-12.866, -15.475, 24.395], [-14.944, -17.349, 24.128], [-12.874, -15.08, 21.73], [-14.956, -13.189, 21.427], [-12.884, -10.978, 24.429], [-14.954, -12.837, 24.131], [-12.862, -10.599, 21.749], [-14.935, -8.674, 21.598], [-12.842, -6.443, 24.401], [-14.936, -8.337, 24.278], [-12.846, -6.145, 21.7], [-10.777, -8.727, 21.574], [-8.666, -6.436, 24.375], [-10.758, -8.327, 24.24], [-8.678, -6.103, 21.684], [-0.05, 0.243, 18.393], [-3.515, -0.526, 18.381], [-2.127, -6.508, 18.385], [-6.97, -1.287, 18.381], [-5.588, -7.267, 18.377], [-9.048, -8.029, 18.388], [-5.956, 2.146, 17.829], [-1.087, -3.11, 17.814], [-8.033, -4.606, 17.81], [-4.557, -3.856, 17.816], [-3.168, -9.853, 17.812], [-6.643, -10.597, 17.824], [-10.674, -8.98, 16.451], [-1.657, -0.727, 16.446], [-8.591, -2.232, 16.442], [-5.116, -1.485, 16.433], [-3.73, -7.48, 16.436], [-7.197, -8.232, 16.432], [-4.573, -11.693, 16.233], [-3.889, 1.058, 16.235], [-2.496, -4.947, 16.222], [-7.345, 0.301, 16.23], [-5.963, -5.695, 16.221], [-9.425, -6.451, 16.228], [-7.911, 2.679, 14.886], [-3.049, -2.57, 14.872], [-9.988, -4.075, 14.877], [-6.522, -3.32, 14.873], [-5.132, -9.323, 14.871], [-8.609, -10.071, 14.879], [-11.043, -7.414, 14.28], [-2.026, 0.846, 14.285], [-8.959, -0.662, 14.277], [-5.491, 0.094, 14.275], [-4.104, -5.912, 14.269], [-7.574, -6.66, 14.268], [-6.189, 3.135, 11.289], [-1.332, -2.115, 11.289], [-8.271, -3.615, 11.289], [-4.802, -2.865, 11.289], [-3.414, -8.865, 11.289], [-6.883, -9.615, 11.289], [-4.448, -12.27, 10.684], [-3.754, 0.481, 10.684], [-2.366, -5.519, 10.684], [-7.223, -0.269, 10.684], [-5.836, -6.269, 10.684], [-9.305, -7.019, 10.684], [-8.066, 3.374, 9.339], [-3.209, -1.876, 9.339], [-10.148, -3.376, 9.339], [-6.678, -2.626, 9.339], [-5.29, -8.626, 9.339], [-8.76, -9.376, 9.339], [-5.832, 1.591, 9.117], [-9.301, 0.84, 9.117], [-7.914, -5.16, 9.117], [-4.444, -4.41, 9.117], [-11.383, -5.91, 9.117], [-6.526, -11.16, 9.117], [-10.838, -8.265, 7.752], [-1.818, -0.015, 7.752], [-8.756, -1.515, 7.752], [-5.287, -0.765, 7.752], [-3.9, -6.765, 7.752], [-7.369, -7.515, 7.752], [-7.707, 1.821, 7.171], [-2.85, -3.429, 7.171], [-9.788, -4.93, 7.171], [-6.319, -4.18, 7.171], [-4.931, -10.18, 7.171], [-8.4, -10.93, 7.171]]}}], "notes_on_the_results": {"notes": ["in the slab's own method the sheet's valence edge lies at −0.09 eV from the Fermi level, so with 0.1 eV of smearing holes enter that band and hold the Fermi level there; the hole barrier uses HSE06's edge with its spin–orbit shift, which lies at −0.10 eV from that one"]}, "run_times": ["starting structure from the learned potential PET-MAD, 2 runs (84 to 100 atoms): 60 to 62 s each on 16 vCPUs (AMD EPYC).", "r²SCAN+rVV10 relaxation in our DFT code (84 atoms): 973 s on 16 vCPUs (AMD EPYC).", "r²SCAN+rVV10 single point in our DFT code, 2 runs (84 to 100 atoms): 142 to 215 s each on 60 vCPUs (AMD EPYC).", "r²SCAN+rVV10 single points on the whole and its two parts in our DFT code (84 atoms): 498 s on 16 vCPUs (AMD EPYC).", "r²SCAN+rVV10 relaxation in our DFT code (100 atoms): 2,844 s on 60 vCPUs (Intel Xeon).", "r²SCAN+rVV10 single points on the whole and its two parts in our DFT code (100 atoms): 195 s on 60 vCPUs (Intel Xeon)."]}